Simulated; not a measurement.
{"formula": "SrAg3Mn4O12", "space_group": "Im-3", "property": "plasma frequency and Fermi velocity", "method": {"name": "r²SCAN+U (U = 1.7 eV on Mn)", "program": "The DFT code and BoltzTraP2 26.3.1", "known_error": "In our tests on 28 metals, its plasma frequencies missed the measured ones by 13% in the median and were mostly too high, most of all in the magnets Fe and FeSn, at 1.7 and 2.6 times the measured."}, "notes": ["BoltzTraP2 interpolated the bands from 61 irreducible k-points. The sums over the Fermi surface are at 300 K, without spin–orbit coupling. The plasma frequency is Drude's, unscreened. All electrons are taken to have one mean free path λ, which isn't calculated. Correlations that make electrons heavier are left out.", "These figures depend on the U, and this method can leave a real Mott insulator metallic.", "These are the figures of the magnetic order that is given, and can change much with that order.", "The remaining notes are on the crystal's structure and ground state.", "r²SCAN+U can choose the wrong magnetic order, or give one to a crystal that really has none."], "caution": "The crystal's structure or ground state is in some doubt; see the notes after the results.", "values": {"plasma_frequency_eV": 2.9, "rms_fermi_velocity_1e5_m_per_s": 4.23, "resistivity_times_mean_free_path_1e-16_ohm_m2": 27.1, "spin_polarisation_of_current_percent": 91}, "structure": {"cell": {"a": 7.521}, "sites": [["Ag", "6b", 0, 0.5, 0.5], ["Sr", "2a", 0, 0, 0], ["Mn", "8c", 0.25, 0.25, 0.25], ["O", "24g", 0, 0.1845, 0.3005]], "relaxed_in": "r²SCAN+U (U = 1.7 eV on Mn)", "starting_structure": "a calculated one from the Open Quantum Materials Database"}, "ground_state": {"method": "r²SCAN+U", "program": "dft", "energy_above_hull_meV_per_atom": 39, "magnetic_order": "ferromagnetic", "kind_of_order_is_decided_in_this_method": false}, "notes_on_the_results": {"notes": ["The mean plasma frequency is 2.84 eV for the majority spin and 0.61 eV for the minority spin, which add in squares. In these sums the two spins have 0.12 and 0.07 states per eV and atom, with root-mean-square velocities of 5.12 and 1.51 × 10⁵ m/s. With one relaxation time, the current's spin polarisation is 91%, in favour of the majority spin.", "The remaining notes are on the crystal's structure and ground state.", "The magnetic order is undecided, since the lowest states are too close to rank with confidence.", "The crystal comes out as a metal with its U, which suits insulators: a U favours moments, and an order of charges or orbitals that would open a gap can be missed."]}, "run_times": {"this_property": ["r²SCAN+U single point with band energies, 3 runs (20 atoms, 8×8×8 k-mesh, spin-polarised): from 16 s (bands at 24 k-points) to 55 s (bands at 320 k-points) on 16 vCPUs (AMD EPYC), summing to 89 s.", "BoltzTraP2, band interpolation and Boltzmann transport, 2 runs (20 atoms, 9 bands): 5 s (24 irreducible k-points) and 5 s (61 irreducible k-points) on 4 vCPUs (AMD EPYC).", "Together these used 24 vCPU-minutes."]}}